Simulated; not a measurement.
{"formula": "UMn2Si2", "space_group": "I4/mmm", "property": "surface energy and work function", "of": {"face": "(1 0 3)", "termination": "Mn, with Si at 0.24 Å beneath it as cut"}, "method": {"name": "r²SCAN on a slab", "program": "dft"}, "notes": ["The slab is bare and stoichiometric. A learned potential (PET-OMat) chose its cut and starting positions, from which r²SCAN relaxed it.", "The values leave out spin–orbit coupling.", "The remaining notes are on the crystal's structure and ground state.", "A partly filled 5f shell has several states in r²SCAN, and a calculation can end in one that is up to 0.1 eV per atom above the lowest, with another gap and another ranking of the magnetic orders. In our tests, r²SCAN's volumes for metals with moments on uranium ran from 4% too small to 7% too large.", "DFT can miss strong correlation in the 5f bands of uranium, so the real states at the Fermi level may be quite different.", "r²SCAN can give a metal moments that are too large, or that the real one lacks, and can choose the wrong order.", "r²SCAN's large moments on Mn made several metals' volumes over 5% too large in our tests."], "caution": "Some of these results are doubtful; see the notes after them.", "values": {"surface_energy_J_per_m2": null, "work_function_eV": null}, "structure": {"cell": {"a": 4.004, "c": 10.366}, "sites": [["U", "2a", 0, 0, 0], ["Mn", "4d", 0, 0.5, 0.25], ["Si", "4e", 0, 0, 0.3858]], "relaxed_in": "r²SCAN", "starting_structure": "a measured one from the Crystallography Open Database", "slab": {"atoms": 20, "thickness_A": 10.4, "surface_cell": {"a": 3.99, "b": 8.28, "gamma": 103.9}}}, "ground_state": {"method": "r²SCAN", "program": "dft", "energy_above_hull_meV_per_atom": 0, "magnetic_order": "antiferromagnetic"}, "notes_on_the_results": {"notes": ["Those differ slightly, which adds to the error of any difference between the runs, and can by itself fail a check.", "The slab, or the cell that it's set against, may not have kept the crystal's state of spins and orbitals. So its figures are unreliable, and none is given as a value.", "The cut breaks 18.7 U–Mn (3.24 to 3.26 Å), 12.5 U–Si (3.06 Å), 6.2 Mn–Mn (2.88 Å), 6.2 Mn–Si (2.44 Å) and 3.1 Si–Si (2.37 Å) bonds per nm², for the two new faces together.", "The remaining notes are on the crystal's structure and ground state.", "Its volume ends 6% larger than in the measured structure from which it began, which is beyond the usual error.", "The ground state's moments on uranium are the spins alone, without the orbital moments that spin–orbit coupling brings. The real moments on uranium, and their order, may be quite different, and in many such metals they vanish.", "In its magnetic order, a distortion strains the crystal by up to 1.3% and shifts atoms by up to 0.03 Å, which is averaged out in the structure that is given.", "Spin–orbit coupling takes the ground state's density of states at the Fermi level from 0.38 to 0.51 per eV per atom."], "on_the_method": {"known_error": "None applies, since it gives no value."}}, "run_times": {"this_property": ["The learned potential PET-OMat, first guess at the structure, which DFT may not use (10 atoms): 9 s on 4 vCPUs (Intel Xeon).", "The learned potential PET-OMat, screening and relaxations of candidate slabs, 3 runs (at most 96 atoms): from 39 s (1 face) to 4.7 min (12 faces) on 16 vCPUs, summing to 6.1 min.", "r²SCAN relaxation in a fixed cell, 2 runs (spin-polarised, cell with vacuum): 4.7 min (20 atoms, 50 k-points, 6 steps) and 12 min (40 atoms, 30 k-points, 10 steps) on 16 vCPUs (Intel Xeon).", "r²SCAN single point, 4 runs (spin-polarised): from 2.2 min (10 atoms, 1,764 k-points) to 8.8 min (20 atoms, 98 k-points, cell with vacuum) on 16 vCPUs (Intel Xeon), summing to 21 min.", "r²SCAN single point, with its SCF unconverged, 2 runs (spin-polarised, cell with vacuum): 26 min (20 atoms, 196 k-points) and 85 min (40 atoms, 56 k-points) on 16 vCPUs (Intel Xeon).", "r²SCAN single point, 2 runs (spin-polarised, cell with vacuum): 46 min (20 atoms, 196 k-points) and 80 min (40 atoms, 56 k-points) on 32 vCPUs (Intel Xeon).", "r²SCAN relaxation in a fixed cell (20 atoms, 100 k-points, spin-polarised, cell with vacuum, 20 steps): 51 min on 16 vCPUs (Intel Xeon).", "r²SCAN relaxation in a fixed cell, unfinished (40 atoms, 35 k-points, spin-polarised, cell with vacuum): 5.0 h on 16 vCPUs (Intel Xeon).", "Together these used 202 vCPU-hours.", "These runs were for 4 cuts of its faces together."]}}